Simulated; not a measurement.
{"step": "RhCp(CO)2* → Rh(cyclo[CCHCHCHCH])(CO)2* + H*", "covered_by": "CO*, 13 in the cell, or 7.3 a nm²", "abbreviations": {"Cp": "cyclopentadienyl, C5H5"}, "face": "Rh(211)", "about": "Part of a network of reactions for the thermal atomic layer deposition of Rh on itself. The slab was cut from the crystal at rev-vdW-DF2's lattice (a = 3.811 Å), and is 8.4 Å thick, with its lowest 50% of atoms held. It has (111) terraces three atoms wide, between (100) steps. In rev-vdW-DF2's tests of this slab with Cl, CO and an adatom, a finer k-mesh than the energies' moved an energy of adsorption by up to 0.02 eV (1.3%), a wider cell (where the site was the same) by 0.006 eV (0.4%), and more held layers by 0.03 eV (1.7%), where the percentages are of those energies' mean size. The clean slab has no moment in rev-vdW-DF2, but r²SCAN+rVV10 has a magnetic state that is 2 meV an atom lower, which isn't used.", "method": "Plane-wave PAW DFT in our DFT code. rev-vdW-DF2 made the structures and vibrations, from starts that learned potentials proposed, and r²SCAN+rVV10, optB88-vdW and RPBE are single points on those structures. optB88-vdW is close kin to rev-vdW-DF2, so their agreement shows little. RPBE has no dispersion, so it binds large fragments too weakly, to the slab and to each other. A star marks what is adsorbed. Energies are electronic, with no zero-point energy unless they say so. PET-MAD ran with D3 dispersion. The slab is Rh120, with its lowest 60 atoms held, in a cell of 1.78 nm² by 25 Å, with a dipole correction. Its k-mesh is 2×2 shifted for structures and 2×2 shifted for energies, which are extrapolated from a Gaussian smearing of 0.2 eV. Each energy had a search for lower electronic states. rev-vdW-DF2's also tested for a magnet, and the other methods have spin only where it found one. In a bond or a structure the slab's atoms are marked (s) and the layer's (l), and z is from the slab's highest atom under the layer alone. Atoms count as bonded within 1.22 times the sum of their covalent radii plus 0.1 Å, and hollows of different stacking aren't told apart. Wavenumbers are with the slab held still, so by the reduced mass the stretch of a bond to one of its atoms is too low, by up to about half where that atom is much the lighter. The layer is held still too, so the stretch of a heavy atom's bond to one of its light atoms can be several times too low. The layer's copies are spectators, and whatever the equation names is added to them. Every structure has that same count, which stay whole on the slab but are arranged anew, and its energy is taken against the layer alone, as its own search arranged it, which needn't be the lowest way. What is added can squeeze the spectators into the rest of a small cell, which can cost more than on a wide face at this coverage. Only a metal atom that is added, bare or in a complex, may bond to spectators, and not if one of its ligands is their like. Any other bond to one counts as another species, and so as another step. Whether such a layer would form, or last at a process's temperature, isn't tested here. Each reactant and product is at its lowest found, in a cell of its own with the whole layer. But RhCp(CO)2* was sought by landing the free molecule, so a lower form may lie behind a barrier. A path may pass through such a form, and the values still count from the given one.", "the_layer_alone_in_rev-vdW-DF2": {"copies_by_their_bonds": {"C to 2 Rh": 9, "C to 3 Rh": 4}}, "search": "The learned potential PET-MAD began 18 scans and 40 guesses with the bonds half made, tried tops in 112 further arrangements of the spectators, and refined the lowest. A further search put DFT's top on the clean face among the spectators. DFT tried only the lowest few paths, and a lower one may exist. Moves between sites, of the spectators too, are taken to be faster than the step.", "known_errors": ["Against 15 barriers of small molecules on Ru, Rh, Ir and NiAl, derived from measurements (three are those of functionals that match molecular beams, one of them RPBE), the mean absolute error was 0.41 eV (46% of the mean size) in rev-vdW-DF2, 0.50 (55%) in r²SCAN+rVV10, 0.35 (39%) in optB88-vdW and 0.16 (18%) in RPBE. On average rev-vdW-DF2 put the 7 from the gas 0.56 eV (77%) too low, the 5 splittings on the surface 0.29 eV (31%) too low and the 3 recombinations 0.28 eV (22%) too high. In rev-vdW-DF2, 29 differences between them of over 0.2 eV (0.87 on average) were 58% off, and 86% had the right sign. So rev-vdW-DF2 missed our pass mark (0.2 eV and 25%, with differences under 50% off and 85% right in sign). RPBE met it. Trends between faces are barely tested. No measured case had a halogen, a precursor or a large ligand, or was on Mo or a silicide.", "In all 26 whole reactions that were checked against tabulated enthalpies (of metal halides, carbonyls and RuO₄), all four methods put the way from the gaseous precursor to the film too far uphill, by a mean 1.6 to 1.9 eV a molecule (47% to 57% of the mean size). Their spread doesn't show this error, and how it's shared among the steps is unknown.", "That check is of clean faces. Among spectators only two values were checked, water's binding among O on Ru and CO's barrier to burning among O on Rh (with 0.44 of a layer, against the measured 0.5), and the mean absolute error was 0.18 eV (20% of the mean size) in rev-vdW-DF2, 0.33 (37%) in r²SCAN+rVV10, 0.18 (21%) in optB88-vdW and 0.27 (30%) in RPBE. These are too few for a pass.", "A lower arrangement may exist. A fragment that is no step's reactant has seldom had such a start.", "Of 161 random states and tops on covered faces, a search twice as long from another seed found one lower by over 0.1 eV for 29 (18%), by 1.12 eV at most, and only a higher one for 25. It found one for 1 of the 2 that had none.", "In 14 random cases with no spin in the narrower cells, VASP's r²SCAN+rVV10 gave the saddles' heights over their two ends within 0.008 eV of this program's on average (1.0% of their mean size), and 0.04 eV at worst."], "outcome": "The top is a saddle that was converged on DFT's forces, with a negative curvature along its mode. DFT relaxations from its two sides gave the structures before and after it. Those could stop at 0.05 eV/Å, so either may be a shelf and no true minimum.", "top_above_the_reactants_eV": {"covered": {"rev-vdW-DF2": 1.06, "r²SCAN+rVV10": 1.12, "optB88-vdW": 1.1, "RPBE": 1.02, "range": "0.10 eV, 9% of their mean size (0.06 eV without RPBE)"}, "clean": {"rev-vdW-DF2": 0.51, "r²SCAN+rVV10": 0.52, "optB88-vdW": 0.56, "RPBE": 0.59}}, "top_above_the_free_molecule_eV": {"covered": {"rev-vdW-DF2": -2.42, "r²SCAN+rVV10": -2.99, "optB88-vdW": -2.31, "RPBE": 0.84, "range": "3.83 eV, 179% of their mean size (0.68 eV without RPBE)", "signs": "differ, but only by RPBE's"}, "clean": {"rev-vdW-DF2": -4.29, "r²SCAN+rVV10": -4.85, "optB88-vdW": -4.08, "RPBE": -1.98}}, "rise_of_the_top_from_the_clean_face_eV": {"rev-vdW-DF2": 1.87, "r²SCAN+rVV10": 1.86, "optB88-vdW": 1.78, "RPBE": 2.82, "range": "1.04 eV, 50% of their mean size (0.09 eV without RPBE)", "signs": "agree"}, "entrance": "PET-MAD pressed the molecule through the layer onto the slab and lifted it off in several ways, and DFT relaxed only the highest point of the lowest one or two, with the height of its centre held and springs that keep its bonds from stretching far, which can raise it. A point whose layer then moved by over 0.8 Å is passed over, so the easiest way in may be lower. It lay 5.3 Å from the slab, and at -0.58 eV against the free molecule in rev-vdW-DF2. So no clear barrier over the gas was seen, but the potential may hide one further in. The layer moved by up to 0.4 Å in that relaxation, so a point further in may lie higher.", "rates": {"about": "By transition-state theory, at kT/h over the highest in free energy of the top and the two sides, with no tunnelling, diffusion or count of equivalent paths. Where two fragments meet, a constant is per site, and is to be multiplied by both coverages. The adsorbate's atoms vibrate harmonically on a rigid slab, with imaginary modes and those under 50 cm⁻¹ raised to that, which understates the entropy of what is loosely bound. They leave out the layer's own vibrations and the entropy of its arrangements. The products apart have no energy here, so no rise to them is counted.", "°C": [200, 300, 400], "forward": {"rev-vdW-DF2_zero_point_change_to_the_top_eV": -0.13, "rev-vdW-DF2_prefactor_over_the_top_at_300_°C_per_s": "1.8e+13", "log10_rate_constant_per_s": {"rev-vdW-DF2": [3.3, 5.1, 6.4], "r²SCAN+rVV10": [2.7, 4.6, 5.9], "optB88-vdW": [2.8, 4.7, 6.1], "RPBE": [3.8, 5.5, 6.7], "range": [1.1, 0.9, 0.8], "range_without_RPBE": [0.6, 0.5, 0.5]}}, "from_the_gas": {"about": "Of an ideal gas that is trapped at every collision, and then either leaves or takes this step, on 15 sites a nm². It assumes a free way to where the path begins, which may be a ready hole in the layer, so the real chance may be orders of magnitude lower.", "collisions_per_site_and_s_at_10_Pa": [5400.0, 4900.0, 4500.0], "log10_chance_per_collision_if_the_way_in_is_free": {"rev-vdW-DF2": [0.0, 0.0, 0.0], "r²SCAN+rVV10": [0.0, 0.0, 0.0], "optB88-vdW": [0.0, 0.0, 0.0], "RPBE": [-14.0, -12.6, -11.5], "range": [14.0, 12.6, 11.5], "range_without_RPBE": [0.0, 0.0, 0.0]}}}, "in_rev-vdW-DF2": {"apart": {"RhCp(CO)2*": "Rh to 5 Rh; C to 1 Rh (×4); C to 2 Rh"}, "along_the_path": {"before": {"eV_against_the_top_on_the_structures_mesh": -0.43, "parting_C6–H7_Å": 1.12, "bonded": "Rh to 5 Rh; C to 1 Rh (×3); C to 2 Rh; H to 1 Rh"}, "top": {"eV_against_the_top_on_the_structures_mesh": 0.0, "parting_C6–H7_Å": 1.59, "bonded": "Rh to 5 Rh; C to 1 Rh (×3); C to 2 Rh; H to 1 Rh"}, "after": {"eV_against_the_top_on_the_structures_mesh": -0.51, "parting_C6–H7_Å": 2.38, "bonded": "Rh to 5 Rh; C to 1 Rh (×3); C to 2 Rh; H to 2 Rh"}}, "at_the_top": {"bonds_to_the_slab_Å": {"Rh1–Rh(s)": [2.67, 2.69, 2.7, 2.72, 2.73], "C4–Rh(s)": [2.4], "C6–Rh(s)": [2.06, 2.07], "H7–Rh(s)": [1.59], "C12–Rh(s)": [2.05], "C14–Rh(s)": [1.98]}, "own_bonds_Å": {"C2–C4": 1.4, "C4–C6": 1.46, "Rh1–C8": 2.19, "C6–C8": 1.49, "Rh1–C10": 2.29, "C2–C10": 1.44, "C8–C10": 1.43, "Rh1–C12": 2.0, "C12–O13": 1.17, "Rh1–C14": 2.1, "C14–O15": 1.17}, "bader_charge_e": -0.04, "bader_charges_e": {"Rh1": 0.31, "C2": -0.0, "C4": -0.07, "C6": -0.19, "C8": -0.08, "C10": -0.07, "C12": 0.85, "O13": -1.07, "C14": 0.87, "O15": -1.05}, "work_function_eV": {"the_layer_alone": 6.81, "with_it": 6.31}, "wavenumbers_cm-1": "722i 66 84 102 108 139 143 159 192 207 217 257 288 321 343 367 378 395 410 422 535 568 614 746 774 791 799 841 897 968 1023 1042 1078 1117 1243 1283 1359 1390 1829 1871 1966 3084 3118 3128 3136", "to_the_nearest_spectators_Å": ["H7–C(l) 2.36", "H9–O(l) 2.66", "H5–O(l) 2.82"], "structure_Å": "Rh1 0.00 0.00 0.74; C2 -1.47 -1.31 3.03; H3 -2.09 -0.78 3.75; C4 -1.90 -2.36 2.20; H5 -2.85 -2.88 2.29; C6 -0.79 -2.74 1.33; H7 0.04 -4.07 1.07; C8 0.37 -1.90 1.75; H9 1.41 -2.21 1.61; C10 -0.08 -1.03 2.78; H11 0.55 -0.45 3.45; C12 1.73 0.85 1.26; O13 2.25 1.23 2.24; C14 -1.35 1.36 1.59; O15 -1.39 1.88 2.63; Rh(s) -0.20 1.38 -1.61; Rh(s) 0.33 -1.24 -1.63; Rh(s) 2.19 0.57 -0.72; Rh(s) -2.40 1.00 -0.05; Rh(s) -1.85 -1.72 -0.11; Rh(s) -1.14 -4.31 0.03; C(l) -1.54 -5.81 1.36; O(l) 3.89 -1.74 2.43; O(l) -5.46 -2.23 1.44"}}, "doubts": ["Some of these results are doubtful; see the notes after them."], "notes_on_the_results": {"doubts": ["RhCp(CO)2* on the clean face is 0.55 eV higher in rev-vdW-DF2 in the lowest pose found with no bond past the usual limit.", "On PET-MAD 20 of 112 starts of RhCp(CO)2* on the clean face broke up, so it may split as it lands. Its state is only the lowest that stayed whole."]}, "run_times": ["a search for a fragment's layers with the learned potential PET-MAD (192 atoms): 8,826 s on 16 vCPUs (AMD EPYC).", "anneals by molecular dynamics, and relaxations with a learned potential, and not DFT (146 atoms): 90 s on one shared H100.", "relaxations with a learned potential, and not DFT (146 atoms): 2 s on one shared H100.", "rev-vdW-DF2 relaxation of a slab in our DFT code, 4 runs (146 atoms): 480 to 1,630 s each on 16 vCPUs (AMD EPYC, Intel Xeon).", "rev-vdW-DF2 single point on a slab in our DFT code, with a search for lower electronic states, 3 runs (146 to 161 atoms): 99 to 770 s each on 16 vCPUs (AMD EPYC, Intel Xeon).", "a search for a fragment's poses with the learned potential PET-MAD (135 atoms): 2,460 s on 16 vCPUs (AMD EPYC).", "a search for a step's saddles with the learned potential PET-MAD, 3 runs (135 to 161 atoms): 1,028 to 2,898 s each on 16 vCPUs (AMD EPYC, Intel Xeon).", "a search for a fragment's poses among spectators with the learned potential PET-MAD (161 atoms): 2,003 s on 16 vCPUs (AMD EPYC).", "rev-vdW-DF2 search for a saddle and its ends in our DFT code, with the learned potential PET-MAD choosing the steps (161 atoms): 2,741 s on 16 vCPUs (AMD EPYC).", "r²SCAN+rVV10 single point on a slab in our DFT code, with a search for lower electronic states, 2 runs (146 to 161 atoms): 263 to 414 s each on 16 vCPUs (AMD EPYC, Intel Xeon).", "optB88-vdW single point on a slab in our DFT code, with a search for lower electronic states, 2 runs (146 to 161 atoms): 268 to 315 s each on 16 vCPUs (Intel Xeon).", "RPBE single point on a slab in our DFT code, with a search for lower electronic states, 2 runs (146 to 161 atoms): 132 to 135 s each on 16 vCPUs (AMD EPYC).", "rev-vdW-DF2 force constants of an adsorbate by finite differences in our DFT code, 3 runs (161 atoms): 1,818 to 1,953 s each on 16 vCPUs (AMD EPYC)."]}